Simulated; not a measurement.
{"formula": "ScMn2B6", "space_group": "Immm", "property": "Bader charges", "method": {"name": "r²SCAN, with Bader's analysis of the density", "program": "our DFT code", "known_error": "In our tests on over 100 crystals, our DFT code's and VASP's mean charges of an element differed by 0.01 e in the median, and by about 0.3 e at most, in perchlorates, where our DFT code's match a calculation with all the electrons."}, "notes": ["Sites are numbered by element in the order of the structure's list, and are given only where an element's atoms differ by 0.05 e or more.", "A Bader charge is not an oxidation state: in a salt it's usually smaller, and in an alloy it also counts how the atoms share the space.", "Our own script averages the atoms' charges, and gives any maximum of the density on a bond between two like atoms of a non-metal or metalloid to those atoms.", "Electrons between the atoms, as in an electride, count as an atom's unless the density has a maximum there.", "The remaining notes are on the crystal's structure and ground state.", "r²SCAN can give a metal moments that are too large, or that the real one lacks, and can choose the wrong order."], "values": {"mean_charges_e": {"Sc": 1.66, "Mn": 0.73, "B": -0.52}, "charges_of_unlike_sites_e": {"B1": -0.59, "B2": -0.49}, "mean_basin_volumes_Å3": {"Sc": 10.4, "Mn": 8.6, "B": 8.5}}, "structure": {"cell": {"a": 3.039, "b": 6.264, "c": 8.237}, "sites": [["Sc", "2a", 0, 0, 0], ["Mn", "4j", 0.5, 0, 0.3461], ["B", "4h", 0, 0.1485, 0.5], ["B", "8l", 0, 0.2396, 0.3047]], "relaxed_in": "r²SCAN", "starting_structure": "a calculated one from the Alexandria database"}, "ground_state": {"method": "r²SCAN", "program": "our DFT code", "energy_above_hull_meV_per_atom": 66, "magnetic_order": "antiferromagnetic"}, "run_times": {"this_property": ["Our DFT code, r²SCAN single point with Bader charges (18 atoms, 512 k-points, spin-polarised): 26 s on 16 vCPUs (AMD EPYC)."]}}